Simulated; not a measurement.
{"formula": "LaRuSn3", "space_group": "Pm-3n", "property": "optical response and colour of a metal", "method": {"name": "r²SCAN", "program": "dft", "known_error": "In our tests on 21 metals, its reflectance near 633 nm missed the measured one by 4 percentage points in the median, but by 19 to 28 in copper, TiN and AuAl₂, and in an earlier test by 38 in VN."}, "notes": ["The spectrum is that of independent particles, without local fields or spin–orbit coupling. The free electrons' damping isn't calculated, but taken as 0.1 eV. The transitions between bands are smeared by 0.1 eV, and their lifetimes, which would smooth peaks and dips, are left out.", "A reflectance is a flat surface's at normal incidence, and the colour is that of its mirror reflection in daylight. They and ε are means over polarisations. The film is free-standing and has that mean ε, and the sunlight is AM1.5G. The sphere is far smaller than the wavelength, and a value for a range is a mean over photon energy. The dip is the lowest clear local minimum from 390 to 750 nm, and its place is only rough.", "r²SCAN misplaces the f levels of La, so the transitions from or to them are unreliable.", "The lowest plasmon is taken as the first energy at which ε₁ rises through zero with an ε₂ under 2, or under 5 if that zero is sharp. The strongest peak of energy loss can lie far higher. Over 8 eV ε₁ often grazes zero, so the plasmon can be many eV wide, and another zero could have counted. Its energy hasn't been tested against measurement."], "values": {"unscreened_plasma_energy_of_free_electrons_eV": 1.86, "lowest_plasmon_eV": 14.18, "interband_onset_eV": null, "reflectance_percent": {"450 nm": 48, "550 nm": 53, "633 nm": 57, "650 nm": 57}, "permittivity_at_633_nm": {"ε1": 3.3, "ε2": 27}, "dip_in_reflectance": {"wavelength_nm": 430, "reflectance_percent": 46}, "interband_ε2": {"0.5 eV": 29, "0.75 eV": 30, "1 eV": 26, "1.25 eV": 27, "1.5 eV": 28, "2 eV": 26, "3 eV": 16, "5 eV": 9.3}, "colour_CIELAB": {"L*": 78, "a*": 1, "b*": 5, "C*": 5}, "sunlight_absorbed_by_an_opaque_piece_percent": 46, "daylight_through_a_10_nm_film_percent": 20, "absorption_of_a_small_sphere_in_water_um2_per_um3": {"400 to 700 nm": 13, "700 to 1350 nm": 3.4}, "mean_interband_ε2_from_800_to_2500_nm": 28}, "structure": {"cell": {"a": 9.822}, "sites": [["La", "2a", 0, 0, 0], ["La", "6c", 0.25, 0, 0.5], ["Ru", "8e", 0.25, 0.25, 0.25], ["Sn", "24k", 0, 0.1582, 0.3162]], "relaxed_in": "r²SCAN", "starting_structure": "a measured one from the Crystallography Open Database"}, "ground_state": {"method": "r²SCAN", "program": "dft", "energy_above_hull_meV_per_atom": 0, "magnetic_order": "none"}, "notes_on_the_results": {"notes": ["The mean ε₁ first rises through zero at 0.36 eV, but with an ε₂ of 44 that is too damped to count as a plasmon. The lowest zero that is sharp, or has little loss, is the plasmon at 14.18 eV.", "Up to 8 eV, the mean ε₂ of the transitions between bands has a local peak of 33 at 1.7 eV. It is already over 1 at 0.3 eV, the lowest energy that is looked at, so no onset is given. A clear window, in which it stays under 1 just above the plasmon, is looked for only where the plasmon lies under 5 eV.", "The absorption of a small sphere of it in water has no strong, clear peak between 0.5 and 5 eV, but rises to 58 μm² per μm³ by 5 eV. The sphere's plasmon needs ε₁ near −3.5 and a small ε₂."]}, "run_times": {"this_property": ["r²SCAN single point with independent-particle optics (40 atoms, 5×5×5 k-mesh, 677 bands, k·p interpolation between the k-points): 2.2 min on 16 vCPUs (AMD EPYC)."]}}